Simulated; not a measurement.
{"formula": "Mg3TeO6", "space_group": "R-3", "property": "point defect", "of": {"defect": "Mg vacancy"}, "method": {"name": "HSE06 supercell at one k-point, with the atoms held where r²SCAN left them after a search in PBEsol, and corrected for its size", "program": "VASP 6.6.1, with our DFT code for the band gap and the permittivities, and pydefect 0.10.1 for the correction", "known_error": "This sort of defect wasn't checked systematically, but donors' levels deeper than 0.1 eV were 0.3 eV from measured ones on average, and anion vacancies' 0.5 eV; it binds localised holes less deeply than our study in r²SCAN, by up to 2 eV in the widest gaps."}, "notes": ["Charges from +4 to −2 were calculated, in a supercell of 80 atoms whose images lie 10.3 Å apart. There, at one mean-value k-point, away from Γ, VASP relaxed 53 defect structures with PBEsol, and then, with r²SCAN, the best at each charge that the defect held. A relaxation stops, often at its first step in the second functional, once it is predicted to gain under 4 meV more in the first or 8 meV in the second, and that gain is counted. One that runs out of steps may have up to 50 meV left. The size correction (after Kumagai and Oba) uses a static permittivity of 7.6 to 9.2 by axis.", "VASP then ran HSE06 on four of the defect's structures and on the perfect cell, with the atoms held. Those are the states that were stable in r²SCAN or might become so, and the hybrid hasn't tested any other charge. The valence-band top is the perfect cell's highest level, moved by r²SCAN's step from its k-point to the true top, and the gap of 5.1 eV is HSE06's by our DFT code. These values leave out spin–orbit coupling, which hardly changes the ground state's gap.", "At a charge of 0 or above, the vacancy's holes can bond the anions around it in many ways. So further starting structures brought those anions together, or moved one towards the empty site. The most promising new structures, if any, were also relaxed in r²SCAN, and count where it finds them clearly lower. A still lower one isn't ruled out.", "Only the nearest neighbours are listed, so longer bonds may be left out.", "The remaining notes are on the crystal's structure and ground state.", "The gap in r²SCAN is typically 20 to 30% too narrow, by our tests."], "caution": "Some of these results are doubtful; see the notes after them.", "values": {"host_band_gap_eV": 5.1, "stable_charges": null, "transition_levels": [{"charges": "+2/+1", "above_valence_band_eV": null, "below_conduction_band_eV": null}, {"charges": "+1/-1", "above_valence_band_eV": null, "below_conduction_band_eV": null}, {"charges": "-1/-2", "above_valence_band_eV": 1.75, "below_conduction_band_eV": 3.35}]}, "structure": {"cell": {"a": 8.6, "c": 10.323}, "sites": [["Mg", "18f", 0.0404, 0.2654, 0.2111], ["Te", "3a", 0, 0, 0], ["Te", "3b", 0, 0, 0.5], ["O", "18f", 0.025, 0.1857, 0.8844], ["O", "18f", 0.0291, 0.2017, 0.4006]], "relaxed_in": "r²SCAN", "starting_structure": "a calculated one from the Materials Project"}, "ground_state": {"method": "r²SCAN", "program": "our DFT code", "energy_above_hull_meV_per_atom": 0, "magnetic_order": "none"}, "notes_on_the_results": {"notes": ["As the Fermi level rises through the gap, the defect's charge seems to go from +2 to +1, then −1, then −2. (+2/+1) isn't settled, and came out 0.94 eV above the valence-band top and 4.16 eV below the conduction-band bottom. (+1/−1) isn't settled: at a charge of 0, a further hole may well be held like the one before it, but this method can't show by how much. Whatever that state's energy, the charges +1 and −1 cross 1.49 eV above the valence-band top and 3.61 eV below the conduction-band bottom, so the acceptor level is at least that deep. The charge of +1 may not be stable at all, since the state at a charge of 0 may lie lower. (−1/−2) lies 1.75 eV above the valence-band top and 3.35 eV below the conduction-band bottom.", "Counting from the valence-band top, the study from r²SCAN's energies, in the same gap, has (+2/+1) at 0.96 eV; (+1/−1) unsettled at 1.08 eV; (−1/−2) at 2.47 eV. That study's energy at a charge of −1 isn't plain r²SCAN's, whose self-interaction tends to spread a carrier. The trapped hole's energy is taken from its orbital, as calculated in the same structure without that carrier. Not all of that study's levels are settled.", "At a charge of −2, its 6 nearest O (at first 2.02 to 2.27 Å away) move about 0.15 Å outwards. At a charge of −1, with one unpaired electron and 76% of the atoms' spin on one O, its 6 nearest O (at first 2.02 to 2.27 Å away) move about 0.15 Å outwards. At a charge of +1, with one unpaired electron and 95% of the atoms' spin on two O, one O atom nearby moves 1.2 Å, and then has 1 O at 1.33 Å. At a charge of +2, one O atom nearby moves 1.9 Å, into the empty site, and then has 2 O at 1.46 to 1.49 Å.", "At a charge of +2, HSE06 leaves a force of 1.5 eV/Å, net of any in the perfect cell, on an atom, so that state might gain up to some tenths of an eV by relaxing. With self-interaction taken out, the study in r²SCAN traps a hole 2.47 eV from the valence-band top, at a charge of −1. Methods can differ by half an eV or more on such a carrier, even on one structure.", "HSE06 often makes so wide a gap too narrow, by a few tenths of an eV or, in the widest, by over 2 eV, so levels may lie further from one edge or both than is given, and one just inside the true gap may be missed.", "The remaining notes are on the crystal's structure and ground state.", "Learned potentials relaxed some other structures of this formula and put them higher, and DFT didn't calculate them, so one may still be lower."]}, "run_times": {"this_property": ["Our DFT code, r²SCAN single point (20 atoms, 54 k-points): 5 s on 4 vCPUs (AMD EPYC 9R45).", "Our DFT code, HSE06 single point with band energies (20 atoms, 3×3×3 k-mesh, bands at 2 k-points): 34 s on 16 vCPUs (AMD EPYC).", "Our DFT code, r²SCAN single point with band energies (20 atoms, 108 k-points, bands at 4 k-points): 10 s on 4 vCPUs (AMD EPYC).", "Our DFT code, r²SCAN DFPT Γ-point phonons, permittivity and Born charges with their ground state (20 atoms, 54 k-points, further k-points of its own for the field's response): 30 s on 16 vCPUs (AMD EPYC).", "pydefect, finite-size charge corrections, 54 runs: 2 to 5 s each on 4 vCPUs, summing to 2.2 min.", "Its runs, timed or not, include those on the perfect crystal, and the semilocal search for the defect's structures."]}}